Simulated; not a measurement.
{"formula": "RbKCd2Cl6", "space_group": "Cmcm", "property": "electric field gradients and quadrupole couplings", "method": {"name": "r²SCAN+rVV10", "program": "dft", "known_error": "In our tests on 74 crystals, 83 quadrupole couplings of various elements lay typically 10% from the measured ones, and within 25% four times in five, though small ones can be far off."}, "notes": ["The gradients are for atoms at rest. Vzz is the tensor's principal value of largest size. A coupling is the size of eQVzz/h, for the isotope's tabulated quadrupole moment Q (Stone, IAEA, INDC(NDS)-0833, 2021). A site's number counts its element's sites in the structure's order.", "The remaining notes are on the crystal's structure and ground state.", "The gap of a halide in r²SCAN+rVV10 is typically 25 to 35% too narrow, by our tests."], "caution": "Some of these results are doubtful; see the notes after them.", "values": {"sites": {"Rb": {"Vzz_1e21_V_per_m2": 2.25, "asymmetry": 0.11, "isotope": "87Rb", "quadrupole_coupling_size_MHz": 7.28, "highest_NQR_line_MHz": 3.65}, "K": {"Vzz_1e21_V_per_m2": 1.38, "asymmetry": 0.24, "isotope": "39K", "quadrupole_coupling_size_MHz": 2.01, "highest_NQR_line_MHz": 1.01}, "Cd": {"Vzz_1e21_V_per_m2": -11.3, "asymmetry": 0.99}, "Cl1": {"Vzz_1e21_V_per_m2": 10.7, "asymmetry": 0.06, "Vzz_axis": "along a (towards a neighbouring Cd)", "isotope": "35Cl", "quadrupole_coupling_size_MHz": 21.2, "highest_NQR_line_MHz": 10.6}, "Cl2": {"Vzz_1e21_V_per_m2": 12.3, "asymmetry": 0.09, "Vzz_axis": "towards a neighbouring Cd", "isotope": "35Cl", "quadrupole_coupling_size_MHz": 24.4, "highest_NQR_line_MHz": 12.2}, "Cl3": {"Vzz_1e21_V_per_m2": -7.32, "asymmetry": 0.18, "Vzz_axis": "at 89° to its shortest bond (to Cd)", "isotope": "35Cl", "quadrupole_coupling_size_MHz": 14.5, "highest_NQR_line_MHz": 7.26}}}, "structure": {"cell": {"a": 14.556, "b": 15.144, "c": 5.475}, "sites": [["Rb", "4c", 0, 0.0932, 0.25], ["K", "4c", 0, 0.7078, 0.25], ["Cd", "8g", 0.2161, 0.4065, 0.25], ["Cl", "8g", 0.1164, 0.9005, 0.25], ["Cl", "8g", 0.1207, 0.276, 0.25], ["Cl", "8g", 0.181, 0.5718, 0.25]], "relaxed_in": "r²SCAN+rVV10", "starting_structure": "a calculated one from the Alexandria database"}, "ground_state": {"method": "r²SCAN+rVV10", "program": "dft", "energy_above_hull_meV_per_atom": 92, "magnetic_order": "none"}, "notes_on_the_results": {"notes": ["By Löwdin's projections, Cl1's p orbital along the axis of Vzz holds 1.82 electrons, and the two across it 1.96 each on average; Cl2's p orbital along the axis of Vzz holds 1.79 electrons, and the two across it 1.97 each on average; Cl3's p orbital along the axis of Vzz holds 1.97 electrons, and the two across it 1.87 each on average. These counts move charge from anions to cations, so they compare only between sites with like neighbours, and to about 0.03 electron. In our tests an imbalance of under 0.2 electron followed the gradient poorly.", "Where the asymmetry is near 1, Vzz's sign and axis say little.", "The remaining notes are on the crystal's structure and ground state.", "The crystal's relaxation moved far from the starting structure.", "The crystal's relaxation began in space group C2/c with 20 atoms in the primitive cell, and ended within 0.03 Å of the higher symmetry of space group Cmcm."]}, "run_times": {"this_property": ["r²SCAN+rVV10 single point with electric field gradients (20 atoms, 64 k-points): 24 s on 16 vCPUs (Intel Xeon).", "r²SCAN+rVV10 single point (20 atoms, 64 k-points): 20 s on 16 vCPUs (Intel Xeon).", "Together these used 12 vCPU-minutes."]}}